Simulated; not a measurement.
{"formula": "Cd3(TeO3)2Br2", "space_group": "C2/m", "property": "orbital make-up of the electronic states", "method": {"name": "r²SCAN+rVV10, with Löwdin's projections of the states", "program": "our DFT code", "known_error": "In our tests on 61 crystals, our DFT code and VASP agreed within 0.05 eV on a centre and 1 point on a share nine times in ten, but another choice of orbitals often changes a share by 10 to 60% of itself, and typically moves a centre by 0.1 eV, or by 0.3 for an early metal's d and 0.7 for a metal's p."}, "notes": ["Our DFT code projects the states on free atoms' orbitals, made orthogonal by Löwdin's method, and our own script averages over energy, so counts and shares are approximate.", "A shell's centre is the mean energy of the middle 80% of its filled states, over all its element's atoms, and its marks are the means around their 10% and 90% points. Its count includes its share of the bonds, so a formally empty shell has one too.", "What a shell has below the lowest energy that is counted, as in the 2s bands of N, O and F, is left out, so its count can be short.", "In our tests against measurement (in arXiv:1505.05245 and arXiv:2007.11150), r²SCAN put the d states of Zn and Cd 1.6 to 3.2 eV too high.", "Energies are from the valence-band top, and states are counted down to −12 eV, or −17 for Cd 4d and Te 5s. A shell may have gaps between its marks, so its centre is a mean and needn't be a level. Weight in a distant band can pull a mark far out, and the centre too.", "The shares of the highest filled and the lowest empty state are means over any states that are degenerate with them. Those within 0.3 eV can differ, since a flatter band nearby can outweigh that state.", "These states are calculated without spin–orbit coupling, which would split Br 4p and Te 5p.", "The remaining notes are on the crystal's structure and ground state.", "The gap in r²SCAN+rVV10 is typically 20 to 30% too narrow, by our tests."], "caution": "Some of these results are doubtful; see the notes after them.", "structure": {"cell": {"a": 10.221, "b": 6.911, "c": 7.934, "beta": 117.24}, "sites": [["Cd", "2a", 0, 0, 0], ["Cd", "4i", 0.4659, 0, 0.2067], ["Te", "4i", 0.1499, 0, 0.7241], ["Br", "4i", 0.2909, 0, 0.3897], ["O", "4i", 0.3515, 0, 0.8793], ["O", "8j", 0.085, 0.1871, 0.8412]], "relaxed_in": "r²SCAN+rVV10", "starting_structure": "a calculated one from the Open Quantum Materials Database"}, "values": {"filled_shells": {"Cd 4d": {"electrons_per_atom": 9.9, "centre_eV": -6.63, "lower_mark_eV": -7.1, "upper_mark_eV": -5.1}, "Te 5s": {"electrons_per_atom": 1.3, "centre_eV": -8.26, "lower_mark_eV": -10.0, "upper_mark_eV": -1.1}, "Te 5p": {"electrons_per_atom": 2.0, "centre_eV": -4.11, "lower_mark_eV": -6.6, "upper_mark_eV": -1.4}, "Br 4p": {"electrons_per_atom": 5.7, "centre_eV": -1.43, "lower_mark_eV": -3.3, "upper_mark_eV": -0.5}, "O 2p": {"electrons_per_atom": 5.1, "centre_eV": -2.63, "lower_mark_eV": -6.3, "upper_mark_eV": -0.8}}, "shares_within_0.3_eV_of_the_valence_band_top_percent": {"O 2p": 53, "Br 4p": 27, "Cd 4d": 6, "Te 5s": 6, "Te 5p": 5, "the rest": 2}, "shares_within_0.3_eV_of_the_conduction_band_bottom_percent": {"Te 5p": 30, "O 2p": 12, "Br 4p": 3, "Te 5s": 1, "the rest": 53}, "shares_of_the_highest_filled_state_percent": {"O 2p": 59, "Br 4p": 22, "Te 5s": 7, "Cd 4d": 7, "Te 5p": 4, "the rest": 2}, "shares_of_the_lowest_empty_state_percent": {"Te 5p": 22, "O 2p": 7, "Br 4p": 3, "Te 5s": 1, "the rest": 67}}, "ground_state": {"method": "r²SCAN+rVV10", "program": "our DFT code", "energy_above_hull_meV_per_atom": 44, "magnetic_order": "none"}, "notes_on_the_results": {"notes": ["The rest of the states lies in shells that aren't named, such as most elements' outer s, or in no orbital, as between the atoms. At the conduction-band bottom it is so large that the named shells are a poor description. Most metals' empty p shells aren't projected on, so their neighbours' counts and shares take in part of that weight.", "The remaining notes are on the crystal's structure and ground state.", "The crystal's strongest bonds, judged by their lengths, formed layers before its relaxation, and now form a three-dimensional network."]}, "run_times": {"this_property": ["Our DFT code, r²SCAN+rVV10 single point with density of states (13 atoms, 100 k-points, 800-point k-mesh for the density of states): 2.2 min on 16 vCPUs (Intel Xeon)."]}}